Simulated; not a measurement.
{"title": "Selective deposition: binding and first reactions of NiCp₂ [bis(cyclopentadienyl)nickel] on methylated amorphous SiO₂ (a model of SiOCH), with 2.8 Si–CH₃ and 1.4 OH per nm²", "notation": "A star marks what is bound to the surface. Cp is cyclopentadienyl.", "series": [{"series": "Selective deposition: NiCp₂ [bis(cyclopentadienyl)nickel] on each surface", "what_changes": "the surface"}, {"series": "Selective deposition: each precursor on methylated amorphous SiO₂ (a model of SiOCH), with 2.8 Si–CH₃ and 1.4 OH per nm²", "what_changes": "the precursor"}], "method": {"slab": "The slab was cut from a glass that the learned potential PET-MAD-S 1.6 quenched from the melt, and that r²SCAN+rVV10 relaxed to zero stress. Its lower part is held, and the cut bonds there are capped with H or OH. That potential chose which silanols to condense, and CH₃ then took the place of four of the six OH that were left. One OH lies in the open, and the other is sheltered, on a Si that also bears a CH₃. r²SCAN+rVV10 relaxed that, and found none of a learned potential's annealed forms lower. For this record DFT relaxed all but the 34 held atoms of the slab's 109 (Si₂₉C₄H₂₀O₅₆), in a periodic cell of 12.05 by 12.04 Å at 91° (1.45 nm²) that is 32.5 Å high.", "dft": "Plane-wave PAW DFT, with a cutoff of 540 eV (around which the plane waves fade out), the Γ point alone, Gaussian smearing of 0.01 eV and a dipole correction. Each gas is one molecule in a box, at the same cutoff. Structures were converged on r²SCAN+rVV10's own forces, to 0.03 eV/Å unless a doubt says otherwise, by our optimiser, in which a learned potential only chooses the next point. Each energy is then a single point with a search for lower electronic states, magnetic ones included. The values in HSE06-D3(BJ), optB88-vdW, rev-vdW-DF2 and ωB97M-V are such single points on r²SCAN+rVV10's structures, and not those methods' own minima or saddles. The values on a finer k-mesh are single points on the same structures.", "search_for_poses": "Poses of the whole molecule were proposed by the learned potential PET-MAD-S 1.6.0 and another learned potential, from 240 starts and by brief heating. DFT relaxed 6 of the lowest. The bound state is the lowest that stayed whole, of those and of the reactions' own starts, and a lower one may exist.", "search_for_reactions": "The sorts of reaction were chosen by rule, from the molecule's groups and the face's sites. Each was searched with the potential PET-MAD (PET-MAD-S 1.6, learned from r²SCAN without spin), with D3(BJ) added, from many docked starts at a few sites of each kind and from the lowest poses, by climbing from half-made bonds and by driving them. A second search with a learned potential proposed further paths. DFT followed the likeliest paths of the likeliest sorts, going by their tops and by how firmly their products are held. A product is its own path's, and a lower one may lie at another site. A saddle has a negative curvature in DFT, and was followed down on both sides. No barrier was searched for between the gas, the bound state and a path's own start. A lower path, or another reaction altogether, may exist.", "warnings": "The optimiser's points go through the program's interface for dynamics, which can warn of a trajectory's energy whenever the search jumps to an unrelated structure. A real change of electronic state at a given structure shows against its single point, and is then listed as a doubt.", "states": "All of these are r²SCAN+rVV10's, unless a key names another method. An atom's number is its place in the cell, and a bonded neighbour is any atom within about 1.3 times the sum of the covalent radii, which at a saddle can be a mere contact. Energies count from the surface before the step, with any arriving gas far away. An imaginary wavenumber is from DFT's curvature along a direction that the optimiser's model gave, so its size is a lower limit. Atoms' moments are Hirshfeld's. A slab's gap and edges are those of the whole thin slab at its k-points, surface states and underside included, so they aren't the material's own. Where a molecule has no bound empty level, its LUMO is a state of its box. The dipole is the whole cell's, and is positive where its positive end is on top. Lists of vibrations hold the other atoms still, and so can give a smaller imaginary one. Positions are those of the molecule and the atoms that hold it, with the vacuum along +z."}, "known_errors": ["This method's transition states missed our check against measurements: r²SCAN+rVV10 put 18 of 19, mostly of small molecules on silicon and metals, lower against the gas than experiments do, and was off by 0.38 eV on average (76% of their mean size, or 3.7 decades in a rate at 250 °C), and rev-vdW-DF2 by 0.30 eV (59%). A second check judged r²SCAN+rVV10's mean errors by pass marks that we fixed beforehand. Its measurements are mostly of small molecules, and its desorptions mostly of weakly bound ones, near 200 K. The 55 free-energy barriers to desorption from metals were 22% off, mostly too high, which passes, but is no better than guessing one value for all (rev-vdW-DF2 was 30% off, mostly too low, and misses). Without Au and Ag r²SCAN+rVV10's error is 32%, which would miss. The 31 on bare oxides and graphite were 18% off, which passes (rev-vdW-DF2 was 29% off, and misses). The 20 prefactors of desorption were 1.5 decades off, mostly too high, which only just passes, but is no better than guessing one value for all. The 16 free-energy barriers to a first reaction on metals were 26% off, mostly too low, which misses (rev-vdW-DF2 was 26% off, mostly too low, and misses). The 14 free-energy barriers to a layer's decomposition on metals were 51% off, mostly too high, which misses, and is no better than guessing one value for all (rev-vdW-DF2 was 50% off, and misses). The worst was four times too high, in a perfect layer that left its fragments no free site, and 3 more layers gave no value. The 10 chances that a precursor reacts at a collision were 4.2 decades off, too high in 8, which misses, and is no better than guessing one value for all (rev-vdW-DF2 was 4.0 decades off, too high in 8, and misses). About half of those references are our estimates from the dose that saturates a face, whereas the calculation is for its best site. The 12 chances that H₂ or CH₄ reacts at a collision with a metal were 1.6 decades off, too high in 12, which passes (rev-vdW-DF2 was 1.0 decades off, too high in 10, and passes). The 43 full layers' densities were 27% off, which misses. On metals the outcome was right for 42 of 43 molecules that react on heating, and 18 of 27 that leave whole, which misses. Another 5 of its slowest cases hadn't ended. No rate was checked for a precursor of Mo, Ru or Hf, on a native oxide, or for any precursor on a layer.", "In r²SCAN+rVV10, 39 bound states moved by 0.02 eV on average (1% of the binding), and by 0.2 eV at most. The tops of 34 fastest reactions moved by 0.11 eV (11% of the barrier): four were lower by 0.1 to 0.5 eV, and three were higher, the worst by 0.8 and 1.2 eV. Once a slower reaction's top fell by 0.5 eV, which made it the fastest. Both searches share their potentials and their rules for sites, so they can miss the same path.", "Outside the rates, energies are electronic ones, extrapolated to no smearing, with no zero-point, thermal or entropy terms and no spin–orbit coupling. They hold for this slab and coverage, and the slab's size wasn't varied for this case.", "The face is one ideal slab, without steps, defects or impurities other than any that its description names, and it carries one such molecule in each cell.", "These are calculated steps on ideal slabs, and no forecast of whether or where a film grows, even where the methods agree. A rule that we built on such steps called 22 of 50 published cases of selective deposition rightly (44%), where always saying “no selectivity” gets 25.", "The SiOCH slab may not be in its lowest form. "], "doubts": ["This is one patch of 1.5 nm² of one glass, whose sites differ from each other and from other patches'. It has strained small rings, and hollows about 5 Å deep. Its methyls are all on top, where a real low-k film also has them inside, and often pores."], "binding": {"value": {"quantity": "adsorption energy, which is negative where it binds. With its sign turned it's the barrier to desorption, if none lies in the way of adsorption", "eV": {"r²SCAN+rVV10": -0.64, "HSE06-D3(BJ)": -0.7, "optB88-vdW": -0.79, "rev-vdW-DF2": -0.55, "ωB97M-V": -0.69, "r²SCAN+rVV10 on a finer k-mesh": -0.64}, "agreement": "The slab's 5 methods with dispersion agree on the sign, and span 0.24 eV, or 38% of r²SCAN+rVV10's value."}, "relaxed_poses_above_the_lowest_in_r²SCAN+rVV10_eV": "0.00, 0.00, 0.00, 0.03, 0.03, 0.09. These are the relaxations' own energies, before any search for a lower magnetic state.", "held_by": "no bond or hydrogen bond, going by distances", "shortest_distances_Å": {"its Ni to the face's H": 2.75}, "states": {"the surface alone": {"bonded_neighbours_Å": {"H107": "O106 0.96"}, "bader_charges_e": {"H107": 0.61}, "gap_eV": {"r²SCAN+rVV10": 6.29, "HSE06-D3(BJ)": 7.33}, "band_edges_from_the_vacuum_eV": {"r²SCAN+rVV10": {"highest_filled": -7.73, "lowest_empty": -1.43}, "HSE06-D3(BJ)": {"highest_filled": -8.57, "lowest_empty": -1.24}}, "dipole_e_Å": -0.13}, "the free molecule": {"bonded_neighbours_Å": {"Ni110": "10 C at 2.17 to 2.17", "C115": "H120 1.08, C114 1.42, C111 1.42, Ni110 2.17"}, "bader_charges_e": {"Ni110": 0.83, "C115": -0.12}, "moments_muB": {"molecule": 2.0, "Ni110": 1.23}, "homo_lumo_gap_eV": {"r²SCAN+rVV10": 1.9, "HSE06-D3(BJ)": 3.51}}, "the bound molecule": {"bonded_neighbours_Å": {"H107": "O106 0.96", "Ni110": "10 C at 2.15 to 2.19", "C115": "H120 1.08, C111 1.42, C114 1.42, Ni110 2.17"}, "bader_charges_e": {"H107": 0.61, "Ni110": 0.81, "C115": -0.14, "sum over the atoms from the gas": 0.03}, "moments_muB": {"cell": 2.0, "Ni110": 1.22}, "gap_eV": {"r²SCAN+rVV10": 1.84, "HSE06-D3(BJ)": 3.44}, "dipole_e_Å": -0.08}}, "vibrations": {"method": "r²SCAN+rVV10, harmonic, with imaginary wavenumbers written as negative", "moving_atoms": "C10H10Ni", "zero_point_energy_less_the_reactants_eV": 0.03, "wavenumbers_per_cm": [3264, 3250, 3245, 3239, 3236, 3227, 3218, 3214, 3213, 3210, 1452, 1449, 1447, 1446, 1365, 1362, 1359, 1358, 1277, 1273, 1138, 1137, 1072, 1071, 1065, 1064, 1024, 1022, 1019, 1017, 906, 895, 893, 890, 859, 858, 852, 850, 815, 808, 800, 792, 784, 776, 620, 619, 609, 607, 360, 267, 261, 254, 191, 182, 138, 132, 84, 70, 64, 46, 44, 36, 27]}, "positions_Å": "O106 -1.04 0.91 15.94; H107 -0.11 0.70 16.12; Ni110 2.13 0.71 17.71; C111 2.32 -1.44 17.87; C112 2.53 -0.87 19.15; C113 1.35 -0.18 19.53; C114 0.40 -0.33 18.50; C115 0.99 -1.11 17.46; H116 3.03 -2.01 17.29; H117 3.45 -0.91 19.71; H118 1.21 0.38 20.44; H119 -0.60 0.07 18.48; H120 0.51 -1.44 16.56; C121 1.95 2.32 16.23; C122 3.18 1.65 16.03; C123 3.95 1.78 17.21; C124 3.19 2.53 18.15; C125 1.95 2.86 17.55; H126 1.16 2.44 15.50; H127 3.49 1.14 15.13; H128 4.92 1.34 17.37; H129 3.50 2.78 19.16; H130 1.15 3.42 18.01"}, "reactions": [{"sort": "exchange of its C₅H₅ with the face's O–H", "equation": "O–H* + NiCp₂ → O–Ni(C₅H₅)* + CpH", "reacting_bonds": {"where_the_path's_search_began": "at an OH bonded to one Si, with that group's own hydrogen", "bonds_to_form": ["H107–C122", "Ni110–O106"], "bonds_to_break": ["O106–H107"], "bonds_free_to_break_or_stay": ["Ni110–C121", "Ni110–C122", "Ni110–C123", "Ni110–C124", "Ni110–C125"]}, "outcome": "Two saddles were found on the path. The product has a lower form, which a learned potential found and DFT relaxed, and the way to it wasn't calculated.", "values": [{"quantity": "barrier, from the bound molecule to the highest saddle", "eV": {"r²SCAN+rVV10": 0.88, "HSE06-D3(BJ)": 0.89, "optB88-vdW": 0.83, "rev-vdW-DF2": 0.88, "ωB97M-V": 1.01, "r²SCAN+rVV10 on a finer k-mesh": 0.88}, "agreement": "The slab's 5 methods with dispersion span 0.18 eV, or 20% of r²SCAN+rVV10's value."}, {"quantity": "energy of the highest saddle, from the reactants apart", "eV": {"r²SCAN+rVV10": 0.24, "HSE06-D3(BJ)": 0.19, "optB88-vdW": 0.04, "rev-vdW-DF2": 0.33, "ωB97M-V": 0.32, "r²SCAN+rVV10 on a finer k-mesh": 0.24}, "agreement": "The slab's 5 methods with dispersion agree on the sign, and span 0.29 eV, or 121% of r²SCAN+rVV10's value."}, {"quantity": "reaction energy with all the products on the surface, from the reactants apart", "eV": {"r²SCAN+rVV10": -0.2, "HSE06-D3(BJ)": -0.3, "optB88-vdW": -0.5, "rev-vdW-DF2": -0.14, "ωB97M-V": -0.31, "r²SCAN+rVV10 on a finer k-mesh": -0.2}, "agreement": "The slab's 5 methods with dispersion agree on the sign, and span 0.36 eV, or 180% of r²SCAN+rVV10's value."}, {"quantity": "reaction energy with the by-product in the gas, from the reactants apart", "eV": {"r²SCAN+rVV10": 0.47, "HSE06-D3(BJ)": 0.28, "optB88-vdW": 0.21, "rev-vdW-DF2": 0.4, "ωB97M-V": 0.31, "r²SCAN+rVV10 on a finer k-mesh": 0.47}, "agreement": "The slab's 5 methods with dispersion agree on the sign, and span 0.26 eV, or 55% of r²SCAN+rVV10's value."}, {"quantity": "the same, with the product in its settled form", "eV": {"r²SCAN+rVV10": 0.35, "HSE06-D3(BJ)": 0.14, "optB88-vdW": 0.05, "rev-vdW-DF2": 0.29, "ωB97M-V": 0.16, "r²SCAN+rVV10 on a finer k-mesh": 0.35}, "agreement": "The slab's 5 methods with dispersion agree on the sign, and span 0.30 eV, or 86% of r²SCAN+rVV10's value."}, {"quantity": "desorption energy of the by-product, which includes the surface's relaxation afterwards, with no barrier searched for", "eV": {"r²SCAN+rVV10": 0.68, "HSE06-D3(BJ)": 0.58, "optB88-vdW": 0.71, "rev-vdW-DF2": 0.53, "ωB97M-V": 0.62, "r²SCAN+rVV10 on a finer k-mesh": 0.68}, "agreement": "The slab's 5 methods with dispersion agree on the sign, and span 0.18 eV, or 26% of r²SCAN+rVV10's value."}], "notes": ["optB88-vdW's values are less sure, since the program warned of the path's end (changed spin).", "In optB88-vdW the atoms' moments differ much from r²SCAN+rVV10's in the path's end.", "rev-vdW-DF2's values are less sure, since the program warned of the path's end (changed spin).", "In rev-vdW-DF2 the atoms' moments differ much from r²SCAN+rVV10's in the path's end."], "states": [{"state": "the path's start", "is": "a minimum", "energy_eV": -0.57, "lengths_Å": {"H107–C122": 2.67, "Ni110–O106": 3.55, "O106–H107": 0.96, "Ni110–C121": 2.17, "Ni110–C122": 2.17, "Ni110–C123": 2.17, "Ni110–C124": 2.17, "Ni110–C125": 2.17}, "bonded_neighbours_Å": {"O106": "H107 0.96, Si71 1.61", "H107": "O106 0.96", "Ni110": "10 C at 2.17 to 2.18", "C121": "H126 1.08, C125 1.42, C122 1.42, Ni110 2.17", "C122": "H127 1.08, C123 1.42, C121 1.42, Ni110 2.17", "C123": "H128 1.08, C124 1.42, C122 1.42, Ni110 2.17", "C124": "H129 1.08, C123 1.42, C125 1.42, Ni110 2.17", "C125": "H130 1.08, C121 1.42, C124 1.42, Ni110 2.17"}, "bader_charges_e": {"O106": -1.47, "H107": 0.62, "Ni110": 0.82, "C121": -0.13, "C122": -0.14, "C123": -0.12, "C124": -0.12, "C125": -0.12, "sum over the atoms from the gas": 0.03}, "moments_muB": {"cell": 2.0, "Ni110": 1.22}, "gap_eV": {"r²SCAN+rVV10": 1.84, "HSE06-D3(BJ)": 3.44}, "dipole_e_Å": -0.03}, {"state": "saddle 1", "is": "a saddle", "energy_eV": -0.01, "lengths_Å": {"H107–C122": 1.98, "Ni110–O106": 2.71, "O106–H107": 0.97, "Ni110–C121": 2.7, "Ni110–C122": 3.03, "Ni110–C123": 2.7, "Ni110–C124": 2.08, "Ni110–C125": 2.08}, "angles_deg": {"O106–H107–C122": 158, "Ni110–C122–H107": 60, "H107–O106–Ni110": 78, "C121–Ni110–O106": 72, "C122–Ni110–O106": 60, "C123–Ni110–O106": 77, "C124–Ni110–O106": 107, "C125–Ni110–O106": 103}, "imaginary_wavenumber_per_cm": 54, "bonded_neighbours_Å": {"O106": "H107 0.97, Si71 1.61", "H107": "O106 0.97", "Ni110": "C125 2.08, C124 2.08, C114 2.14, C115 2.14, C113 2.15, C111 2.16, C112 2.16", "C121": "H126 1.08, C122 1.41, C125 1.42", "C122": "H127 1.08, C123 1.41, C121 1.41", "C123": "H128 1.08, C122 1.41, C124 1.42", "C124": "H129 1.08, C123 1.42, C125 1.44, Ni110 2.08", "C125": "H130 1.08, C121 1.42, C124 1.44, Ni110 2.08"}, "bader_charges_e": {"O106": -1.49, "H107": 0.62, "Ni110": 0.83, "C121": -0.07, "C122": -0.12, "C123": -0.07, "C124": -0.16, "C125": -0.17}, "moments_muB": {"cell": 2.0, "Ni110": 1.24, "C121": 0.14, "C123": 0.13}, "gap_eV": {"r²SCAN+rVV10": 1.64, "HSE06-D3(BJ)": 2.93}, "dipole_e_Å": -0.09}, {"state": "intermediate 1", "is": "a minimum", "energy_eV": -0.14, "lengths_Å": {"H107–C122": 1.93, "Ni110–O106": 2.13, "O106–H107": 0.99, "Ni110–C121": 2.91, "Ni110–C122": 3.31, "Ni110–C123": 2.95, "Ni110–C124": 2.16, "Ni110–C125": 2.13}}, {"state": "saddle 2", "is": "a saddle", "energy_eV": 0.24, "lengths_Å": {"H107–C122": 1.3, "Ni110–O106": 1.97, "O106–H107": 1.34, "Ni110–C121": 2.83, "Ni110–C122": 3.12, "Ni110–C123": 2.88, "Ni110–C124": 2.28, "Ni110–C125": 2.24}, "angles_deg": {"O106–H107–C122": 158, "Ni110–C122–H107": 50, "H107–O106–Ni110": 96, "C121–Ni110–O106": 72, "C122–Ni110–O106": 56, "C123–Ni110–O106": 72, "C124–Ni110–O106": 100, "C125–Ni110–O106": 100}, "imaginary_wavenumber_per_cm": 894, "bonded_neighbours_Å": {"O106": "Si71 1.59, Ni110 1.97", "H107": "C122 1.30", "Ni110": "O106 1.97, C113 2.17, C114 2.18, C111 2.18, C115 2.18, C112 2.18, C125 2.24, C124 2.28", "C121": "H126 1.08, C125 1.39, C122 1.45", "C122": "H127 1.08, H107 1.30, C123 1.44, C121 1.45", "C123": "H128 1.08, C124 1.38, C122 1.44", "C124": "H129 1.08, C123 1.38, C125 1.45, Ni110 2.28", "C125": "H130 1.08, C121 1.39, C124 1.45, Ni110 2.24"}, "bader_charges_e": {"O106": -1.49, "H107": 0.41, "Ni110": 0.96, "C121": -0.04, "C122": -0.18, "C123": -0.04, "C124": -0.13, "C125": -0.14}, "moments_muB": {"cell": 2.0, "Ni110": 1.34}, "gap_eV": {"r²SCAN+rVV10": 1.44, "HSE06-D3(BJ)": 3.07}, "dipole_e_Å": 0.08}, {"state": "the path's end", "is": "a minimum", "energy_eV": -0.2, "lengths_Å": {"H107–C122": 1.09, "Ni110–O106": 1.86, "O106–H107": 2.29, "Ni110–C121": 2.26, "Ni110–C122": 3.15, "Ni110–C123": 3.56, "Ni110–C124": 3.18, "Ni110–C125": 2.35}, "bonded_neighbours_Å": {"O106": "Si71 1.58, Ni110 1.86", "H107": "C122 1.09", "Ni110": "O106 1.86, C111 2.17, C113 2.17, C112 2.19, C115 2.20, C114 2.21, C121 2.26, C125 2.35", "C121": "H126 1.08, C125 1.38, C122 1.50, Ni110 2.26", "C122": "H107 1.09, H127 1.10, C123 1.49, C121 1.50", "C123": "H128 1.08, C124 1.35, C122 1.49", "C124": "H129 1.08, C123 1.35, C125 1.45", "C125": "H130 1.08, C121 1.38, C124 1.45, Ni110 2.35"}, "bader_charges_e": {"O106": -1.5, "H107": 0.09, "Ni110": 0.98, "C121": -0.11, "C122": 0.02, "C123": -0.03, "C124": -0.03, "C125": -0.09}, "moments_muB": {"cell": 2.0, "Ni110": 1.38}, "gap_eV": {"r²SCAN+rVV10": 1.22, "HSE06-D3(BJ)": 2.93}, "dipole_e_Å": 0.34}, {"state": "the surface after the step", "is": "a minimum", "lengths_Å": {"Ni110–O106": 1.77}, "bonded_neighbours_Å": {"O106": "Si71 1.59, Ni110 1.77", "Ni110": "O106 1.77, C112 2.10, C113 2.11, C111 2.11, C114 2.12, C115 2.13"}, "bader_charges_e": {"O106": -1.46, "Ni110": 0.94}, "moments_muB": {"cell": 2.0, "Ni110": 1.4, "O106": 0.15}, "gap_eV": {"r²SCAN+rVV10": 2.08, "HSE06-D3(BJ)": 3.82}, "band_edges_from_the_vacuum_eV": {"r²SCAN+rVV10": {"highest_filled": -5.4, "lowest_empty": -3.32}, "HSE06-D3(BJ)": {"highest_filled": -6.16, "lowest_empty": -2.34}}, "dipole_e_Å": 0.26}, {"state": "the leaving gas", "is": "a molecule of C₅H₆", "lengths_Å": {"H107–C122": 1.1}, "bonded_neighbours_Å": {"H107": "C122 1.10", "C121": "H126 1.08, C125 1.35, C122 1.50", "C122": "H127 1.10, H107 1.10, C121 1.50, C123 1.50", "C123": "H128 1.08, C124 1.35, C122 1.50", "C124": "H129 1.08, C123 1.35, C125 1.46", "C125": "H130 1.08, C121 1.35, C124 1.46"}, "bader_charges_e": {"H107": 0.03, "C121": -0.05, "C122": 0.02, "C123": -0.05, "C124": -0.04, "C125": -0.04}, "homo_lumo_gap_eV": {"r²SCAN+rVV10": 4.15, "HSE06-D3(BJ)": 5.0}}, {"state": "the settled product", "bonded_neighbours_Å": {"O106": "Si71 1.59, Ni110 1.77", "Ni110": "O106 1.77, C115 2.11, C114 2.11, C111 2.12, C113 2.13, C112 2.14"}, "bader_charges_e": {"O106": -1.48, "Ni110": 0.94}, "moments_muB": {"cell": 2.0, "Ni110": 1.39, "O106": 0.15}, "gap_eV": {"r²SCAN+rVV10": 2.03, "HSE06-D3(BJ)": 3.79}, "dipole_e_Å": 0.1}], "vibrations_at_its_top": {"method": "r²SCAN+rVV10, harmonic, with imaginary wavenumbers written as negative", "moving_atoms": "C10H11NiO", "zero_point_energy_less_the_reactants_eV": -0.09, "wavenumbers_per_cm": [3250, 3245, 3232, 3228, 3227, 3217, 3210, 3208, 3199, 3167, 1493, 1477, 1452, 1449, 1436, 1399, 1360, 1357, 1350, 1279, 1277, 1138, 1124, 1082, 1080, 1070, 1067, 1051, 1027, 1021, 1002, 996, 956, 905, 898, 895, 892, 868, 855, 852, 842, 835, 806, 796, 794, 778, 739, 650, 610, 608, 587, 487, 313, 299, 265, 235, 218, 207, 163, 149, 113, 100, 87, 78, 71, 55, 43, 26, -882]}, "positions_Å": {"saddle 2": "Si71 10.37 0.70 14.53; O106 11.30 0.88 15.81; H107 12.39 1.65 15.88; Ni110 11.69 -0.18 17.42; C111 11.58 -2.28 17.97; C112 11.46 -1.50 19.14; C113 10.30 -0.68 19.01; C114 9.70 -0.98 17.76; C115 10.49 -1.97 17.11; H116 12.36 -2.99 17.74; H117 12.14 -1.50 19.98; H118 9.95 0.05 19.72; H119 8.82 -0.50 17.35; H120 10.31 -2.40 16.14; C121 12.98 2.33 17.69; C122 13.51 2.12 16.36; C123 14.18 0.85 16.40; C124 13.92 0.24 17.62; C125 13.17 1.18 18.43; H126 12.42 3.20 18.01; H127 13.79 2.92 15.68; H128 14.73 0.42 15.58; H129 14.31 -0.71 17.94; H130 12.91 1.04 19.47", "the surface after the step": "Si71 10.34 0.70 14.51; O106 11.23 0.83 15.83; Ni110 11.26 -0.28 17.21; C111 11.92 -2.17 17.91; C112 11.95 -1.21 18.96; C113 10.63 -0.74 19.17; C114 9.77 -1.40 18.25; C115 10.57 -2.28 17.46; H116 12.76 -2.69 17.49; H117 12.83 -0.89 19.49; H118 10.33 0.02 19.88; H119 8.72 -1.23 18.13; H120 10.23 -2.90 16.64"}}], "rates": {"about": "Rates are by transition-state theory, from each named method's energies on r²SCAN+rVV10's structures, with a value for each temperature. The spread is the range of the methods' logarithms. rev-vdW-DF2 and optB88-vdW are close kin, so their agreement shows little. Gases are ideal, with their translation, rigid rotation, symmetry number and spin. Calculated vibrations are r²SCAN+rVV10's harmonic ones, of the whole molecule and of the surface's light atoms that it engages. A small imaginary one counts as real, and any under 50 cm⁻¹ is raised to that. Every site is taken to cover 0.2 nm², to match the calculated one, to ignore its neighbours and to trap each molecule that strikes it while it's empty. Desorption follows from that by detailed balance. “At once” marks a constant over kT/h, about 10¹³ s⁻¹, where this theory fails and no spread is given. A reaction's rate is how fast an unreacted site is converted for good, if that were its only reaction. A product can fall back until its by-product leaves, or until a further step uses it up, which is assumed to take a second. Only the time that a site spends unreacted is counted, so a rate can exceed that step's. The rate includes the wait for a molecule, so it can't exceed the collisions, and methods that all reach that limit may still differ on the barrier. Tunnelling, other conformers and a weakly bound molecule's free gliding are left out, so the spread isn't the whole error. These are single steps on an ideal face, and not rates of growth.", "celsius": [150, 250, 350, 450], "gas_pressure_Pa": 10, "log10_collisions_with_a_site_per_second": [4.3, 4.2, 4.2, 4.2], "the_whole_molecule": {"vibrations": "calculated", "entropy_of_adsorption_J_per_mol_K_at_250_C_and_1_bar": -160, "desorption": {"log10_prefactor_per_second_at_250_C": 16.4, "arrhenius_activation_energy_eV_at_250_C": {"r²SCAN+rVV10": 0.52, "rev-vdW-DF2": 0.43, "optB88-vdW": 0.67, "HSE06-D3(BJ)": 0.58, "ωB97M-V": 0.56}, "log10_rate_constant_per_second": {"r²SCAN+rVV10": [10.2, 11.4, 12.2, 12.7], "rev-vdW-DF2": [11.3, 12.3, 12.9, "at once"], "optB88-vdW": [8.4, 9.9, 11.0, 11.7], "HSE06-D3(BJ)": [9.5, 10.8, 11.7, 12.3], "ωB97M-V": [9.6, 10.9, 11.8, 12.4], "spread": [2.9, 2.4, 1.9, null]}}, "log10_share_of_sites_taken_if_it_did_not_react": {"r²SCAN+rVV10": [-5.9, -7.2, -8.0, -8.6], "rev-vdW-DF2": [-7.0, -8.0, -8.7, -9.2], "optB88-vdW": [-4.1, -5.7, -6.8, -7.5], "HSE06-D3(BJ)": [-5.2, -6.6, -7.5, -8.2], "ωB97M-V": [-5.4, -6.7, -7.6, -8.2], "spread": [2.9, 2.3, 1.9, 1.7]}}, "reactions": [{"equation": "O–H* + NiCp₂ → O–Ni(C₅H₅)* + CpH", "vibrations": "calculated", "over_its_transition_state_from_the_bound_molecule": {"log10_prefactor_per_second_at_250_C": 11.9, "arrhenius_activation_energy_eV_at_250_C": {"r²SCAN+rVV10": 0.75, "rev-vdW-DF2": 0.75, "optB88-vdW": 0.7, "HSE06-D3(BJ)": 0.76, "ωB97M-V": 0.87}, "log10_rate_constant_per_second": {"r²SCAN+rVV10": [3.0, 4.7, 5.9, 6.7], "rev-vdW-DF2": [3.0, 4.7, 5.9, 6.7], "optB88-vdW": [3.7, 5.2, 6.3, 7.1], "HSE06-D3(BJ)": [2.9, 4.7, 5.8, 6.7], "ωB97M-V": [1.5, 3.5, 4.9, 5.8], "spread": [2.2, 1.7, 1.4, 1.3]}}, "log10_reverse_rate_constant_per_second": {"r²SCAN+rVV10": [8.6, 9.3, 9.8, 10.2], "rev-vdW-DF2": [8.3, 9.1, 9.6, 10.0], "optB88-vdW": [7.5, 8.4, 9.1, 9.6], "HSE06-D3(BJ)": [8.1, 8.9, 9.5, 9.9], "ωB97M-V": [6.4, 7.6, 8.3, 8.9], "spread": [2.2, 1.7, 1.5, 1.3]}, "desorption_of_its_by_product": {"log10_prefactor_per_second_at_250_C": 16.8, "arrhenius_activation_energy_eV_at_250_C": {"r²SCAN+rVV10": 0.56, "rev-vdW-DF2": 0.42, "optB88-vdW": 0.6, "HSE06-D3(BJ)": 0.47, "ωB97M-V": 0.51}, "log10_rate_constant_per_second": {"r²SCAN+rVV10": [10.1, 11.4, 12.3, 12.8], "rev-vdW-DF2": [11.8, 12.8, "at once", "at once"], "optB88-vdW": [9.7, 11.0, 12.0, 12.6], "HSE06-D3(BJ)": [11.2, 12.3, 13.0, "at once"], "ωB97M-V": [10.8, 11.9, 12.7, "at once"], "spread": [2.1, 1.8, null, null]}}, "log10_chance_that_a_colliding_molecule_reacts_before_it_leaves": {"r²SCAN+rVV10": [-7.2, -6.7, -6.3, -6.0], "rev-vdW-DF2": [-8.3, -7.6, -7.0, -6.6], "optB88-vdW": [-4.7, -4.7, -4.6, -4.6], "HSE06-D3(BJ)": [-6.6, -6.2, -5.9, -5.6], "ωB97M-V": [-8.1, -7.4, -6.9, -6.5], "spread": [3.6, 2.9, 2.4, 2.0]}, "log10_rate_per_site_per_second": {"r²SCAN+rVV10": [-2.9, -2.4, -2.1, -1.8], "rev-vdW-DF2": [-4.0, -3.3, -2.9, -2.5], "optB88-vdW": [-0.5, -0.5, -0.5, -0.4], "HSE06-D3(BJ)": [-2.3, -1.9, -1.7, -1.5], "ωB97M-V": [-3.8, -3.2, -2.7, -2.4], "spread": [3.5, 2.8, 2.4, 2.1]}}]}, "run_times": ["placing of the adsorbate's starts, by geometry alone: 5 s on 4 vCPUs (AMD EPYC).", "relaxations with a learned potential, and not DFT, 2 runs (130 atoms): 2 to 63 s each on one shared H100.", "anneals by molecular dynamics, and relaxations with a learned potential, and not DFT, 2 runs (119 to 130 atoms): 51 to 54 s each on one shared H100.", "search for poses with the learned potential PET-MAD-S 1.6.0 and D3 (130 atoms): 1,919 s on 16 vCPUs (AMD EPYC).", "r²SCAN+rVV10 relaxation, with the learned potential PET-MAD choosing the steps, 11 runs (109 to 130 atoms): 42 to 1,280 s each on 16 vCPUs (AMD EPYC, Intel Xeon).", "r²SCAN+rVV10 single point, with a search for lower electronic states, 14 runs (109 to 130 atoms): 48 to 395 s each on 16 vCPUs (AMD EPYC, Intel Xeon).", "r²SCAN+rVV10 relaxation of a molecule in the DFT code, with the learned potential PET-MAD choosing the steps (21 atoms): 77 s on 16 vCPUs (AMD EPYC).", "r²SCAN+rVV10 single point of a molecule in the DFT code, with a search for lower electronic states, 2 runs (21 atoms): 44 to 117 s each on 16 vCPUs (AMD EPYC, Intel Xeon).", "search for the step's paths with the learned potential PET-MAD and D3(BJ) (130 atoms): 8,138 s on 16 vCPUs (AMD EPYC).", "first guesses at the step's saddles with the learned potential PET-MAD and D3(BJ) (130 atoms): 479 s on 16 vCPUs (Intel Xeon).", "searches for saddles and their ends with a learned potential, and not DFT, 3 runs (130 atoms): 28 to 281 s each on one shared H100.", "turning groups about their bonds, with no energies: 3 s on 4 vCPUs (Intel Xeon).", "checks of the proposed structures with the learned potential PET-MAD and D3(BJ) (130 atoms): 525 s on 8 vCPUs (AMD EPYC).", "r²SCAN+rVV10 search for saddles and their ends in the DFT code, with the learned potential PET-MAD choosing the steps (130 atoms): 2,175 s on 32 vCPUs (AMD EPYC).", "r²SCAN+rVV10 search for saddles and their ends in the DFT code, with the learned potential PET-MAD choosing the steps, 2 runs (130 atoms): 2,223 to 4,263 s each on 16 vCPUs (AMD EPYC, Intel Xeon).", "r²SCAN+rVV10 relaxation of a molecule in the DFT code, with the learned potential PET-MAD choosing the steps (11 atoms): 53 s on 8 vCPUs (Intel Xeon).", "r²SCAN+rVV10 single point of a molecule in the DFT code, with a search for lower electronic states, 2 runs (11 atoms): 50 to 68 s each on 8 vCPUs (AMD EPYC).", "rev-vdW-DF2 single point, with a search for lower electronic states, 3 runs (109 to 130 atoms): 34 to 354 s each on 16 vCPUs (AMD EPYC, Intel Xeon).", "optB88-vdW single point, with a search for lower electronic states, 3 runs (109 to 130 atoms): 43 to 193 s each on 16 vCPUs (AMD EPYC, Intel Xeon).", "HSE06-D3(BJ) single point, with a search for lower electronic states, 2 runs (119 to 130 atoms): 214 to 283 s each on 16 vCPUs (AMD EPYC).", "ωB97M-V single point, with a search for lower electronic states, 2 runs (119 to 130 atoms): 1,097 to 2,943 s each on 16 vCPUs (AMD EPYC, Intel Xeon).", "rev-vdW-DF2 single point of a molecule in the DFT code, with a search for lower electronic states (21 atoms): 39 s on 16 vCPUs (AMD EPYC).", "optB88-vdW single point of a molecule in the DFT code, with a search for lower electronic states (21 atoms): 89 s on 16 vCPUs (Intel Xeon).", "HSE06-D3(BJ) single point of a molecule in the DFT code, with a search for lower electronic states (21 atoms): 58 s on 16 vCPUs (AMD EPYC).", "ωB97M-V single point of a molecule in the DFT code, with a search for lower electronic states (21 atoms): 208 s on 16 vCPUs (AMD EPYC).", "rev-vdW-DF2 single point of a molecule in the DFT code, with a search for lower electronic states (11 atoms): 26 s on 8 vCPUs (AMD EPYC).", "optB88-vdW single point of a molecule in the DFT code, with a search for lower electronic states (11 atoms): 17 s on 8 vCPUs (AMD EPYC).", "HSE06-D3(BJ) single point of a molecule in the DFT code, with a search for lower electronic states (11 atoms): 33 s on 8 vCPUs (AMD EPYC).", "ωB97M-V single point of a molecule in the DFT code, with a search for lower electronic states (11 atoms): 94 s on 8 vCPUs (AMD EPYC).", "HSE06-D3(BJ) single point, with a search for lower electronic states (109 atoms): 16 s on one H200.", "ωB97M-V single point, with a search for lower electronic states (109 atoms): 32 s on one H200.", "rev-vdW-DF2 single points on 5 structures in the DFT code, with a search for lower electronic states (130 atoms): 519 s on 16 vCPUs (AMD EPYC).", "optB88-vdW single points on 5 structures in the DFT code, with a search for lower electronic states (130 atoms): 1,100 s on 16 vCPUs (Intel Xeon).", "HSE06-D3(BJ) single points on 5 structures in the DFT code, with a search for lower electronic states (130 atoms): 1,716 s on 16 vCPUs (AMD EPYC).", "a run of the DFT code that needed more memory (130 atoms): 2,585 s on 16 vCPUs (AMD EPYC).", "ωB97M-V single points on 5 structures in the DFT code, with a search for lower electronic states (130 atoms): 4,789 s on 32 vCPUs (Intel Xeon).", "r²SCAN+rVV10 single points on 5 structures in the DFT code, with a search for lower electronic states (130 atoms): 1,742 s on 16 vCPUs (AMD EPYC).", "r²SCAN+rVV10 force constants by finite differences in the DFT code, 9 runs (21 to 130 atoms): 140 to 4,415 s each on 16 vCPUs (AMD EPYC, Intel Xeon).", "r²SCAN+rVV10 force constants by finite differences in the DFT code (11 atoms): 450 s on 8 vCPUs (Intel Xeon)."]}